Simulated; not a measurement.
{"formula": "Li3DySb2", "space_group": "P-3m1", "property": "surface energy and work function", "of": {"face": "(0 1 -1 1)", "termination": "half a plane of Li, with Li at 0.64 Å and Sb at 1.43 Å beneath it as cut"}, "method": {"name": "r²SCAN on a slab", "program": "our DFT code", "known_error": "In our r²SCAN tests, work functions were 0.2 eV too low on average and up to 0.7 (37 faces of 16 crystals), and five elements' mean surface energies within 21% of measurement; compounds' are untested."}, "notes": ["The surface stress is rough: in our test on one face of a metal, it went from 0.8 to 1.9 N/m with the mesh and the thickness.", "The cut leaves half of one plane on each side, and a face that ends in a whole plane can have very different values.", "The cut breaks 13.5 Li–Dy (3.59 to 3.64 Å), 13.5 Li–Sb (2.72 to 3.18 Å), 8.1 Li–Li (2.82 Å) and 5.4 Dy–Sb (3.16 Å) bonds per nm², for the two new faces together.", "The slab is bare and stoichiometric. A learned potential (PET-OMat) chose its cut and starting positions, from which r²SCAN relaxed it. A reconstruction may have been missed, and no other thickness was tried.", "The values leave out spin–orbit coupling.", "The remaining notes are on the crystal's structure and ground state.", "Dy is calculated as trivalent, with its 4f electrons held in the core, so their moment and levels are left out. Its PAW file is pslibrary's, regenerated with an added f projector that was set by agreement with VASP.", "The ground state's values with spin–orbit coupling are our DFT code's without it, plus the changes that VASP finds in r²SCAN, since our DFT code can't add it with our PAW files that hold 4f electrons in the core."], "caution": "Some of these results are doubtful; see the notes after them.", "values": {"surface_energy_J_per_m2": 0.55, "work_function_eV": null, "tensile_surface_stress_averaged_over_directions_N_per_m": 0.5, "outer_atoms_move_out_from_slab_middle_A": {"Li": -0.46}}, "structure": {"cell": {"a": 4.527, "c": 7.172}, "sites": [["Li", "1a", 0, 0, 0], ["Li", "2d", "1/3", "2/3", 0.1475], ["Dy", "1b", 0, 0, 0.5], ["Sb", "2d", "1/3", "2/3", 0.7479]], "relaxed_in": "r²SCAN", "starting_structure": "a calculated one from the Materials Project", "slab": {"atoms": 60, "thickness_A": 17.2, "surface_cell": {"a": 8.48, "b": 9.05, "gamma": 74.5}}}, "ground_state": {"method": "r²SCAN", "program": "our DFT code", "energy_above_hull_meV_per_atom": 0, "magnetic_order_without_4f_moments": "none"}, "notes_on_the_results": {"notes": ["The crystal has next to no gap, but the slab has one of 0.26 eV, and its Fermi level is taken at the middle of that. So its levels are unreliable, and aren't given as values.", "Another cut of this face gives 0.64 J/m², as the mean of its two sides.", "The remaining notes are on the crystal's structure and ground state.", "The ground state's bands, in r²SCAN, touch or overlap only slightly, and that functional can close a real gap."]}, "run_times": {"this_property": ["The learned potential PET-OMat, first guess at the structure, which DFT may not use (6 atoms): 10 s on 4 vCPUs (AMD EPYC).", "The learned potential PET-OMat, screening and relaxations of candidate slabs, 3 runs (at most 112 atoms): from 27 s (1 face) to 4.6 min (13 faces) on 16 vCPUs (AMD EPYC), summing to 6.3 min.", "Our DFT code, r²SCAN relaxation in a fixed cell, 4 runs (cell with vacuum): from 22 s (24 atoms, 40 k-points, 4 steps) to 76 s (60 atoms, 20 k-points, 4 steps) on 16 vCPUs (AMD EPYC), summing to 3.2 min.", "Our DFT code, r²SCAN single point, 6 runs: from 23 s (24 atoms, 84 k-points, cell with vacuum) to 1.8 min (60 atoms, 42 k-points, cell with vacuum) on 16 vCPUs (AMD EPYC), summing to 4.7 min.", "Our DFT code, r²SCAN single point, 2 runs (6 atoms): 61 s (1,596 k-points) and 63 s (1,632 k-points) on 4 vCPUs (AMD EPYC).", "Our DFT code, r²SCAN single point with band energies, 3 runs (cell with vacuum): from 28 s (24 atoms, 84 k-points, bands at 22 k-points) to 2.2 min (60 atoms, 42 k-points, bands at 17 k-points) on 16 vCPUs (AMD EPYC), summing to 3.3 min.", "Together these used 4.8 vCPU-hours.", "These runs were for 4 cuts of its faces together."]}}